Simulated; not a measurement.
{"formula": "Cs2In2(Te4O10)(TeO3)2", "space_group": "P-1", "property": "the gap and the moments in a hybrid functional", "method": {"name": "a hybrid functional, starting from the crystal as relaxed in r²SCAN", "program": "dft", "settings": {"hybrid": "r2SCAN0"}, "run_in": "r²SCAN0", "as_run": ["The DFT code calculated the crystal as relaxed in r²SCAN, with no atom moved, in r²SCAN0, which has 25% exact exchange at every range, with the rest of exchange and correlation from r²SCAN."], "in_general": "Bands and any moments are made self-consistent in the hybrid from the ground state's magnetic order, with atoms held and without spin–orbit coupling. The less a crystal screens, the more exact exchange it needs. In our tests against 125 nonmagnetic solids' measured gaps, HSE06 was mostly nearer where PBE0 gave under 5 eV, which averaged 0.5 too wide. PBE0 was nearer above. Beyond 6.5 eV both fell short. The DFT code gives the levels and the moments, and our own scripts find the band edges among them."}, "notes": ["The DFT code calculated the crystal as relaxed in r²SCAN, with no atom moved, in r²SCAN0, which has 25% exact exchange at every range, with the rest of exchange and correlation from r²SCAN."], "values": {"band_gap_by_r²SCAN0_in_eV": 5.36}, "structure": {"cell": {"a": 5.831, "b": 7.849, "c": 11.349, "alpha": 79.27, "beta": 89.44, "gamma": 70.03}, "sites": [["Cs", "2i", 0.1743, 0.6128, 0.3385], ["In", "1a", 0, 0, 0], ["In", "1f", 0.5, 0, 0.5], ["Te", "2i", 0.0721, 0.8276, 0.6524], ["Te", "2i", 0.2191, 0.5136, 0.9206], ["Te", "2i", 0.4856, 0.0227, 0.1655], ["O", "2i", 0.1108, 0.4708, 0.1016], ["O", "2i", 0.1683, 0.222, 0.4278], ["O", "2i", 0.1724, 0.7611, 0.9194], ["O", "2i", 0.2278, 0.5778, 0.7341], ["O", "2i", 0.2413, 0.127, 0.9025], ["O", "2i", 0.2761, 0.8928, 0.1477], ["O", "2i", 0.2884, 0.8168, 0.5296], ["O", "2i", 0.4076, 0.0775, 0.6733]], "relaxed_in": "r²SCAN", "starting_structure": "a measured one from the Crystallography Open Database"}, "notes_on_the_results": {"notes": ["Band gap (r²SCAN0): 5.36 eV, indirect, from a point near k = (0.22, 0.54, 0.47) to a point near k = (0.5, 0.3, 0.33). The least direct gap is 5.42 eV, at a point near k = (0.43, 0.62, 0.54). r²SCAN's own gap is 3.55 eV, and its least direct gap is 3.60 eV. Here k is in the reciprocal axes of the conventional cell."]}, "run_times": {"this_calculation": ["r²SCAN0 single point with band energies (26 atoms, 18 k-points, bands at 9 k-points): 51 s on 16 vCPUs (AMD EPYC)."]}}